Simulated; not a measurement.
{"title": "AsH₃(g) → AsH₂* + H*, at two atoms of one trimer (bare As and bare As) on GaAs(111)B-2×2", "sort": "dissociative adsorption", "process": "epitaxy on GaAs from the vapour, or its doping, pretreatment or contamination", "equation": "AsH₃(g) → AsH₂* + H*", "surface": "GaAs(111)B-2×2: one As trimer and one rest atom in each 2×2 unit. It is clean. The site is two atoms of one trimer (As and As), which are bare. In the equation, * marks a group on the surface.", "molecules": ["arsine"], "series": [{"series": "dissociative adsorption, as the face changes (reaction: AsH₃(g) → AsH₂* + H*; crystal: GaAs; cover of the other sites: none)", "what_changes": "the face", "here": "(111)B-2×2, at two atoms of one trimer (bare As and bare As)"}, {"series": "dissociative adsorption, as the reaction changes (crystal: GaAs; face: (111)B-2×2; cover of the other sites: none; at two atoms of one trimer (bare As and bare As))", "what_changes": "the reaction", "here": "AsH₃(g) → AsH₂* + H*"}, {"series": "dissociative adsorption, as the crystal changes (reaction: AsH₃(g) → AsH₂* + H*; face: (111)B-2×2; cover of the other sites: none; at two atoms of one trimer (bare As and bare As))", "what_changes": "the crystal", "here": "GaAs"}], "method": {"slab": "The slab has 6 atomic layers, and was built at the bulk's r²SCAN+rVV10 lattice constants. Its lowest two layers are held, as is the underside's ending of H on three dangling bonds in four and AsH₃ on the fourth. The top's reconstruction and cover were chosen, and weren't tested against others. For this record DFT relaxed all but the 45 held atoms of the slab's 102 (Ga₃₆As₄₈H₁₈), in a periodic cell of 13.83 by 13.83 Å at 60° (1.66 nm²) that is 30 Å high.", "dft": "Plane-wave PAW DFT in our DFT code, with a cutoff of 510 eV (around which the plane waves fade out), a 2×2 mesh of k-points shifted from Γ by 0.5 and 0.5 of a step, Gaussian smearing of 0.02 eV and a dipole correction. Each gas is one molecule in a box, at the same cutoff. Structures were converged on r²SCAN+rVV10's own forces, to 0.03 eV/Å unless a doubt says otherwise, by our optimiser, in which a learned potential only chooses the next point. Each energy is then a single point with a search for lower electronic states, magnetic ones included. The values in HSE06-D3(BJ), rev-vdW-DF2 and RPBE are such single points on r²SCAN+rVV10's structures, and not those methods' own minima or saddles. RPBE has no dispersion term, so can put a state that dispersion binds, as it does a large adsorbed molecule, far too high.", "search": "Paths were searched with the potential PET-MAD (PET-MAD-S 1.6, learned from r²SCAN without spin), with D3(BJ) added. From 2 choices of reacting atoms it relaxed 104 poses with the bonds half made, tried to climb from 10 of them to saddles, and drove the bonds from 10 other starts, and found 8 paths, repeats included. 3 of the lowest paths were then tried in DFT. The record gives one that runs downhill from the gas if there is one, and otherwise the lowest, preferring those without side reactions. Each saddle has a negative curvature in DFT, and was followed down on both sides. A lower path, or another reaction altogether, may exist. Any barrier between the gas and the path's start wasn't searched for in DFT.", "zero_point_terms": "They are harmonic, from the vibrations of 9 atoms at and around the reacting bonds, with all the others held. Each is for r²SCAN+rVV10's own states, and needn't suit a method whose value is between others.", "warnings": "The optimiser's points go through the program's interface for dynamics, which can warn of a trajectory's energy whenever the search jumps to an unrelated structure. A real change of electronic state at a given structure shows against its single point, and is then listed as a doubt."}, "known_errors": ["This sort of step missed our check against measurements. Against 3 measured activation energies of hydrides' and HCl's sticking on Si(001) and Ge(001), with zero-point terms added and the lowest of our mechanisms for each, r²SCAN+rVV10 was off by 0.33 eV on average (98% of their mean size), and too low in each. On the same structures the error was 0.26 eV (77%) in HSE06-D3(BJ), 0.21 eV (62%) in rev-vdW-DF2, 0.19 eV (57%) in RPBE. An apparent activation energy of sticking is only a rough measure of the saddle's energy from the gas.", "In 94 random steps of this kind, a second search with two to four times the tries found a path more than 0.1 eV lower, or one with no barrier, in 6, where barriers averaged 1.0 eV. Six slower ones hadn't ended, and neither search can find a mechanism that wasn't among its routes.", "On our structures, mostly of non-metals, VASP's single points repeated 133 of r²SCAN+rVV10's barriers to 0.008 eV on average (1% of their mean size), and 159 reaction energies to 0.012 eV (1%). A finer k-mesh moved such values by under 0.01 eV on average (under 1%), and by 0.17 eV at most.", "Energies are electronic ones, extrapolated to no smearing, with no zero-point, thermal or entropy terms and no spin–orbit coupling. They hold for this slab and coverage, and the slab's size wasn't varied for this case."], "reacting_bonds": {"site_and_mechanism": "AsH₂ goes to a surface As atom and H to the other", "bonds_to_form": ["As103–As97", "H104–As98"], "bonds_to_break": ["As103–H104"], "bonds_free_to_break_or_stay": ["As97–As98"]}, "outcome": "One saddle was found on the path.", "values": [{"quantity": "barrier", "definition": "The energy of the saddle less that of the path's start.", "eV": {"r²SCAN+rVV10": 2.04, "HSE06-D3(BJ)": 2.07, "rev-vdW-DF2": 1.84, "RPBE": 2.05}, "agreement": "The slab's 3 methods with dispersion span 0.23 eV, or 11% of r²SCAN+rVV10's value.", "zero_point_term_to_add_eV": {"r²SCAN+rVV10": -0.06}}, {"quantity": "saddle's energy from the gas", "definition": "The energy of the saddle less that of the reactants apart. It's negative where the saddle lies below the gas's level.", "eV": {"r²SCAN+rVV10": 1.79, "HSE06-D3(BJ)": 1.65, "rev-vdW-DF2": 1.6, "RPBE": 2.16}, "agreement": "The slab's 3 methods with dispersion agree on the sign, and span 0.19 eV, or 11% of r²SCAN+rVV10's value. RPBE, without dispersion, has the same sign as r²SCAN+rVV10.", "zero_point_term_to_add_eV": {"r²SCAN+rVV10": -0.04}}, {"quantity": "reverse barrier", "definition": "The energy of the saddle less that of the path's end.", "eV": {"r²SCAN+rVV10": 1.99, "HSE06-D3(BJ)": 2.09, "rev-vdW-DF2": 1.78, "RPBE": 1.81}, "agreement": "The slab's 3 methods with dispersion span 0.31 eV, or 16% of r²SCAN+rVV10's value.", "zero_point_term_to_add_eV": {"r²SCAN+rVV10": -0.07}}, {"quantity": "largest rise", "definition": "Each method's own largest rise from one state to a later one, between the reactants and the products, among the states that it calculated. In r²SCAN+rVV10 it's from the path's start to the saddle.", "eV": {"r²SCAN+rVV10": 2.04, "HSE06-D3(BJ)": 2.07, "rev-vdW-DF2": 1.84, "RPBE": 2.16}, "agreement": "The slab's 3 methods with dispersion span 0.23 eV, or 11% of r²SCAN+rVV10's value.", "zero_point_term_to_add_eV": {"r²SCAN+rVV10": -0.06}}, {"quantity": "adsorption energy", "definition": "The energy of the path's start less that of the reactants apart. It's negative where the gas binds, before it reacts. Only places near the reacting sites were searched.", "eV": {"r²SCAN+rVV10": -0.25, "HSE06-D3(BJ)": -0.42, "rev-vdW-DF2": -0.24, "RPBE": 0.12}, "agreement": "The slab's 3 methods with dispersion agree on the sign, and span 0.18 eV, or 72% of r²SCAN+rVV10's value. RPBE, without dispersion, has the opposite sign to r²SCAN+rVV10.", "zero_point_term_to_add_eV": {"r²SCAN+rVV10": 0.03}}, {"quantity": "reaction energy", "definition": "The energy of the path's end less that of the reactants apart. It's negative where the step releases energy. The product is the minimum in which this path ends, and may not be the lowest.", "eV": {"r²SCAN+rVV10": -0.21, "HSE06-D3(BJ)": -0.44, "rev-vdW-DF2": -0.17, "RPBE": 0.35}, "agreement": "The slab's 3 methods with dispersion agree on the sign, and span 0.27 eV, or 129% of r²SCAN+rVV10's value. RPBE, without dispersion, has the opposite sign to r²SCAN+rVV10.", "zero_point_term_to_add_eV": {"r²SCAN+rVV10": 0.03}}], "rate_constants": {"about": "log₁₀ of rates in s⁻¹ over one saddle at one site, by harmonic transition-state theory. Each takes its method's energies, and r²SCAN+rVV10's quantum vibrations of the atoms that the zero-point terms cover, with those under 50 cm⁻¹ raised to that. The spread is that of the methods with dispersion. It isn't the whole error, since tunnelling, other paths, anharmonic motion and the other atoms' entropy are left out. None is given where a barrier is too low for the theory, or from a molecule that the method binds by under 3kT. They haven't been checked against measurements, and aren't rates of growth or etching.", "tables": [{"of": "From the gas over the saddle. It's for a free site and an ideal gas at 1 Torr, and holds while adsorbed molecules mostly desorb again. None is given where they would mostly fill the site.", "rates": [{"celsius": 400, "log10_per_second": {"r²SCAN+rVV10": -10.5, "HSE06-D3(BJ)": -9.5, "rev-vdW-DF2": -9.2, "RPBE": -13.4}, "spread_in_decades": 1.3}, {"celsius": 550, "log10_per_second": {"r²SCAN+rVV10": -8.0, "HSE06-D3(BJ)": -7.2, "rev-vdW-DF2": -6.9, "RPBE": -10.3}, "spread_in_decades": 1.1}, {"celsius": 700, "log10_per_second": {"r²SCAN+rVV10": -6.2, "HSE06-D3(BJ)": -5.5, "rev-vdW-DF2": -5.3, "RPBE": -8.2}, "spread_in_decades": 0.9}]}, {"of": "From the path's start over the saddle. The molecule can desorb instead, so this doesn't rank gases by how readily they react.", "rates": [{"celsius": 400, "log10_per_second": {"r²SCAN+rVV10": -2.8, "HSE06-D3(BJ)": -3.0, "rev-vdW-DF2": -1.3, "RPBE": null}, "spread_in_decades": 1.7}, {"celsius": 550, "log10_per_second": {"r²SCAN+rVV10": 0.0, "HSE06-D3(BJ)": -0.2, "rev-vdW-DF2": 1.1, "RPBE": null}, "spread_in_decades": 1.3}, {"celsius": 700, "log10_per_second": {"r²SCAN+rVV10": null, "HSE06-D3(BJ)": 1.7, "rev-vdW-DF2": null, "RPBE": null}}]}, {"of": "Backwards from the path's end over the saddle.", "rates": [{"celsius": 400, "log10_per_second": {"r²SCAN+rVV10": -1.4, "HSE06-D3(BJ)": -2.1, "rev-vdW-DF2": 0.2, "RPBE": -0.1}, "spread_in_decades": 2.3}, {"celsius": 550, "log10_per_second": {"r²SCAN+rVV10": 1.2, "HSE06-D3(BJ)": 0.7, "rev-vdW-DF2": 2.6, "RPBE": 2.3}, "spread_in_decades": 1.9}, {"celsius": 700, "log10_per_second": {"r²SCAN+rVV10": 3.1, "HSE06-D3(BJ)": 2.6, "rev-vdW-DF2": 4.2, "RPBE": 4.0}, "spread_in_decades": 1.6}]}]}, "states": {"about": "All of these are r²SCAN+rVV10's, unless a key names another method. An atom's number is its place in the cell, and a bonded neighbour is any atom within about 1.3 times the sum of the covalent radii, which at a saddle can be a mere contact. Energies count from the surface before the step, with any arriving gas far away. An imaginary wavenumber is from DFT's curvature along a direction that the optimiser's model gave, so its size is a lower limit. Stiff vibrations are the harmonic ones above 1300 cm⁻¹, of the atoms around the reacting bonds alone. Bader's charges are left out where their basins were doubtful, and on a slab with covalent bonds between like atoms, where their signs can mislead. Löwdin's are on another scale, and are too positive by the electrons that their orbitals miss, as their mean shows. A slab's gap and edges are those of the whole thin slab at its k-points, surface states and underside included, so they aren't the material's own. Those points omit Γ, so they can overstate even the slab's gap, and serve only to compare states. Where a molecule has no bound empty level, its LUMO is a state of its box. The dipole is the whole cell's, and is positive where its positive end is on top.", "in_order": [{"state": "the surface before the step", "is": "a minimum", "lengths_Å": {"As97–As98": 2.48}, "bonded_neighbours_Å": {"As97": "As4 2.45, As98 2.48, As99 2.49", "As98": "As6 2.45, As99 2.48, As97 2.48"}, "loewdin_charges_e": {"As97": 0.08, "As98": 0.08, "mean of all atoms": 0.03}, "gap_eV": {"r²SCAN+rVV10": 1.77, "HSE06-D3(BJ)": 2.16}, "band_edges_from_the_vacuum_eV": {"r²SCAN+rVV10": {"highest_filled": -5.3, "lowest_empty": -3.53}, "HSE06-D3(BJ)": {"highest_filled": -5.48, "lowest_empty": -3.32}}, "dipole_e_Å": -1.54}, {"state": "the arriving gas", "is": "a molecule of AsH₃", "lengths_Å": {"As103–H104": 1.52}, "stiff_vibrations_per_cm": [2189, 2204, 2204], "bonded_neighbours_Å": {"As103": "H106 1.52, H105 1.52, H104 1.52", "H104": "As103 1.52"}, "loewdin_charges_e": {"As103": 0.09, "H104": 0.03, "mean of all atoms": 0.04}, "homo_lumo_gap_eV": {"r²SCAN+rVV10": 6.79, "HSE06-D3(BJ)": 6.85}}, {"state": "the path's start", "is": "a minimum", "energy_eV": -0.25, "lengths_Å": {"As103–As97": 4.86, "H104–As98": 3.47, "As103–H104": 1.52, "As97–As98": 2.48}, "stiff_vibrations_per_cm": [2155, 2180, 2193], "bonded_neighbours_Å": {"As97": "As4 2.45, As98 2.48, As99 2.49", "As98": "As6 2.45, As97 2.48, As99 2.49", "As103": "H106 1.52, H104 1.52, H105 1.52", "H104": "As103 1.52"}, "loewdin_charges_e": {"As97": 0.08, "As98": 0.08, "As103": 0.08, "H104": 0.01, "mean of all atoms": 0.03}, "gap_eV": {"r²SCAN+rVV10": 1.77, "HSE06-D3(BJ)": 2.15}, "dipole_e_Å": -1.55}, {"state": "the saddle", "is": "a saddle", "energy_eV": 1.79, "lengths_Å": {"As103–As97": 3.16, "H104–As98": 2.31, "As103–H104": 1.59, "As97–As98": 4.03}, "angles_deg": {"H104–As103–As97": 61, "As98–As97–As103": 63, "As103–H104–As98": 161, "As97–As98–H104": 42}, "imaginary_wavenumber_per_cm": 194, "stiff_vibrations_per_cm": [1459, 2095, 2188], "bonded_neighbours_Å": {"As97": "As4 2.44, As99 2.63, As5 2.93", "As98": "As99 2.40, As6 2.44", "As103": "H105 1.52, H106 1.53, H104 1.59", "H104": "As103 1.59"}, "loewdin_charges_e": {"As97": 0.15, "As98": -0.19, "As103": 0.15, "H104": 0.03, "mean of all atoms": 0.03}, "gap_eV": {"r²SCAN+rVV10": 0.41, "HSE06-D3(BJ)": 0.76}, "dipole_e_Å": -1.54, "other_bonds_since_the_reactants": "As5–As97 formed"}, {"state": "the path's end", "is": "a minimum", "energy_eV": -0.21, "lengths_Å": {"As103–As97": 2.46, "H104–As98": 1.53, "As103–H104": 2.53, "As97–As98": 4.0}, "stiff_vibrations_per_cm": [2074, 2130, 2149], "bonded_neighbours_Å": {"As97": "As4 2.46, As103 2.46, As99 2.51", "As98": "H104 1.53, As6 2.45, As99 2.50", "As103": "H106 1.53, H105 1.53, As97 2.46", "H104": "As98 1.53"}, "loewdin_charges_e": {"As97": 0.09, "As98": 0.1, "As103": 0.1, "H104": 0.01, "mean of all atoms": 0.03}, "gap_eV": {"r²SCAN+rVV10": 1.76, "HSE06-D3(BJ)": 2.14}, "dipole_e_Å": -1.42}]}, "structures": {"about": "Positions in Å of the reacting groups and the atoms that hold them, with the vacuum along +z. The slab is periodic in its plane, so two bonded atoms may be printed a cell apart. The minima and saddles are r²SCAN+rVV10's.", "the path's start": "As4 8.11 2.07 16.18; As5 4.60 3.99 16.77; As6 11.45 3.99 16.19; As97 8.52 2.73 18.50; As98 10.67 3.98 18.51; As99 8.51 5.22 18.51; As103 11.90 -0.25 20.32; H104 12.14 1.22 20.01; H105 11.81 0.04 21.82; H106 10.40 -0.09 20.15", "the saddle": "As4 8.00 2.05 16.12; As5 4.80 3.92 16.62; As6 11.44 4.04 16.33; As97 7.01 2.86 18.21; As98 10.68 4.48 18.61; As99 8.36 5.09 18.51; As103 9.13 1.18 19.85; H104 9.63 2.48 19.08; H105 8.27 1.92 20.85; H106 7.95 0.71 19.01", "the path's end": "As4 8.04 2.03 16.18; As5 4.60 3.95 16.73; As6 11.52 4.04 16.19; As97 7.59 2.81 18.47; As98 11.09 4.74 18.49; As99 8.62 5.09 18.59; As103 9.31 1.49 19.64; H104 10.96 3.32 19.03; H105 8.83 2.02 20.98; H106 8.33 0.33 19.70"}, "run_times": ["relaxations with the learned potential PET-MAD and D3(BJ) (102 atoms): 36 s on 8 vCPUs (Intel Xeon).", "search for the step's paths with the learned potential PET-MAD and D3(BJ) (106 atoms): 2,432 s on 16 vCPUs (AMD EPYC).", "r²SCAN+rVV10 relaxation in our DFT code, with the learned potential PET-MAD choosing the steps, 4 runs (102 to 106 atoms): 98 to 1,020 s each on 16 vCPUs (AMD EPYC, AMD EPYC 9755, Intel Xeon).", "r²SCAN+rVV10 single point in our DFT code, with a search for lower electronic states, 7 runs (102 to 106 atoms): 220 to 865 s each on 16 vCPUs (AMD EPYC, Intel Xeon).", "r²SCAN+rVV10 relaxation of a molecule in our DFT code, with the learned potential PET-MAD choosing the steps (4 atoms): 14 s on 8 vCPUs (AMD EPYC).", "r²SCAN+rVV10 single point of a molecule in our DFT code, with a search for lower electronic states (4 atoms): 15 s on 8 vCPUs (AMD EPYC).", "r²SCAN+rVV10 search for saddles and their ends in our DFT code, with the learned potential PET-MAD choosing the steps (106 atoms): 2,831 s on 16 vCPUs (AMD EPYC).", "rev-vdW-DF2 single point of a molecule in our DFT code, with a search for lower electronic states (4 atoms): 11 s on 8 vCPUs (AMD EPYC).", "RPBE single point of a molecule in our DFT code, with a search for lower electronic states (4 atoms): 7 s on 8 vCPUs (AMD EPYC).", "HSE06-D3(BJ) single point of a molecule in our DFT code, with a search for lower electronic states (4 atoms): 12 s on 8 vCPUs (AMD EPYC).", "rev-vdW-DF2 single point in our DFT code, with a search for lower electronic states (102 atoms): 288 s on 16 vCPUs (Intel Xeon).", "RPBE single point in our DFT code, with a search for lower electronic states (102 atoms): 148 s on 16 vCPUs (AMD EPYC).", "HSE06-D3(BJ) single point in our DFT code, with a search for lower electronic states (102 atoms): 1,326 s on 32 vCPUs (AMD EPYC).", "rev-vdW-DF2 single points on 3 structures in our DFT code, with a search for lower electronic states (106 atoms): 994 s on 16 vCPUs (Intel Xeon).", "RPBE single points on 3 structures in our DFT code, with a search for lower electronic states (106 atoms): 621 s on 16 vCPUs (AMD EPYC).", "HSE06-D3(BJ) single points on 3 structures in our DFT code, with a search for lower electronic states (106 atoms): 4,476 s on 32 vCPUs (Intel Xeon).", "r²SCAN+rVV10 force constants by finite differences in our DFT code, 4 runs (102 to 106 atoms): 2,037 to 4,566 s each on 16 vCPUs (Intel Xeon).", "r²SCAN+rVV10 force constants by finite differences in our DFT code (4 atoms): 38 s on 8 vCPUs (AMD EPYC)."]}